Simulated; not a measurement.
{"formula": "CaCuPtO4", "space_group": "Imma", "property": "altermagnetism and spin splitting", "method": {"name": "r²SCAN+U (U = 3 eV on Cu)", "program": "dft", "known_error": "Its classing of a given order agreed with a second analysis for all 137 antiferromagnets in our tests, so it is as sure as the calculated order and structure."}, "notes": ["These values belong to the calculated collinear order, which may well not be the real one, and another order would have others.", "In the calculated order, spins are opposed in half of the Cu–Cu pairs at 2.97 Å. The real crystal's pattern can be another.", "The values leave out spin–orbit coupling.", "The remaining notes are on the crystal's structure and ground state.", "In our tests on ten oxides and oxychlorides of divalent Cu, the gap in r²SCAN with a U missed measured ones by 0.4 eV on average, and was from 1.0 too narrow to 0.4 too wide.", "r²SCAN+U can choose the wrong magnetic order, or give one to a crystal that really has none.", "Where Cu is beyond divalent, the gap and the moments can be false: r²SCAN with a U gave both to LaCuO₃, whose films are paramagnetic metals (Wang et al., arXiv:2504.07369, 2025)."], "values": {"is_altermagnet": false, "largest_spin_moment_within_a_sphere_μB": 0.67, "best_other_order_less_best_altermagnet_meV_per_magnetic_atom": -8.4}, "structure": {"cell": {"a": 5.949, "b": 6.248, "c": 9.541}, "sites": [["Ca", "4e", 0, 0.25, 0.6545], ["Cu", "4c", 0.25, 0.25, 0.25], ["Pt", "4a", 0, 0, 0], ["O", "8h", 0, 0.0407, 0.2111], ["O", "8i", 0.215, 0.25, 0.9914]], "relaxed_in": "r²SCAN+U (U = 3 eV on Cu)", "starting_structure": "a calculated one from the Alexandria database"}, "ground_state": {"method": "r²SCAN+U", "program": "dft", "energy_above_hull_meV_per_atom": 75, "magnetic_order": "antiferromagnetic"}, "notes_on_the_results": {"notes": ["It isn't an altermagnet, since a translation takes one spin's atoms to the other's, which makes the two spins' bands the same at every k-point. Of the orders that were searched, the best altermagnet lies 8.4 meV per Cu higher. That compares the best order of each sort on the structure and k-points of the search's rougher runs, and so leaves out what each gains by relaxing."]}}